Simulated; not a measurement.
{"formula": "C14H18Br2N2Pd", "space_group": "P-1", "property": "band gap under pressure", "method": {"name": "r²SCAN+rVV10, from cells of slightly less and more volume with the shape and atoms relaxed, at 0 K", "program": "dft", "known_error": "In our tests of r²SCAN on nine mostly stiff crystals without moments, the gap's dE/d ln V was on average 1.0 eV from the measured one and its dE/dP 7 meV per GPa, though a soft crystal's error per GPa can be many times that."}, "notes": ["Its molecules, chains or layers are only weakly bound to one another, so the modulus, and any slope per GPa, is rough.", "The remaining notes are on the crystal's structure and ground state.", "In a crystal of molecules, the gap in r²SCAN+rVV10 was typically 35 to 45% narrower than by G₀W₀ in our tests."], "caution": "Some of these results are doubtful; see the notes after them.", "values": {"gap_slope_with_pressure_meV_per_GPa": 29.4, "gap_slope_with_log_volume_eV": -0.34, "least_direct_gap_slope_with_log_volume_eV": -0.51, "hydrostatic_bulk_modulus_GPa": 11.4}, "structure": {"cell": {"a": 7.48, "b": 7.888, "c": 7.794, "alpha": 112.85, "beta": 114.56, "gamma": 94.99}, "sites": [["N", "2i", 0.1104, 0.267, 0.2547], ["H", "2i", 0.0446, 0.7054, 0.3774], ["H", "2i", 0.1275, 0.7098, 0.1075], ["H", "2i", 0.2047, 0.5167, 0.9723], ["H", "2i", 0.2372, 0.0331, 0.4449], ["H", "2i", 0.2845, 0.7501, 1.0015], ["H", "2i", 0.3479, 0.78, 0.7245], ["H", "2i", 0.3882, 0.071, 0.3314], ["H", "2i", 0.4882, 0.5145, 0.7632], ["H", "2i", 0.4908, 0.1942, 0.6127], ["Pd", "1a", 0, 0, 0], ["C", "2i", 0.0285, 0.408, 0.232], ["C", "2i", 0.114, 0.5949, 0.3993], ["C", "2i", 0.1577, 0.6443, 0.9744], ["C", "2i", 0.2709, 0.3031, 0.4426], ["C", "2i", 0.2808, 0.6353, 0.592], ["C", "2i", 0.3522, 0.1412, 0.4594], ["C", "2i", 0.358, 0.4873, 0.6142], ["Br", "2i", 0.2172, 0.1107, 0.8748]], "relaxed_in": "r²SCAN+rVV10", "starting_structure": "a measured one from the Crystallography Open Database"}, "ground_state": {"method": "r²SCAN+rVV10", "program": "dft", "energy_above_hull_meV_per_atom": 140, "band_gap_eV": 2.47, "magnetic_order": "none"}, "notes_on_the_results": {"notes": ["With 2% less and more volume (steps of 0.02 in ln V), and the shape and atoms relaxed, the pressure changes by +0.25 and −0.21 GPa, which is a bulk modulus of 11.4 GPa. Each 1% of volume changes a by 0.72%, b by 0.09% and c by 0.27%, and the angles too.", "The r²SCAN+rVV10 gap changes by +7 meV when squeezed and by −6 meV when stretched, so dE/d ln V is −0.34 eV and dE/dP is 29.4 meV per GPa.", "The least direct gap changes by +11 meV when squeezed and by −9 meV when stretched, so its dE/d ln V is −0.51 eV and its dE/dP is 44.3 meV per GPa.", "A slope of under 1 eV in the volume is within the method's error, so even its sign is unsure."]}, "run_times": {"this_property": ["r²SCAN+rVV10 relaxation in a fixed cell, 11 runs (37 atoms, 120 k-points): from 25 s (1 step) to 1.8 min (9 steps) on 16 vCPUs (Intel Xeon), summing to 9.9 min.", "r²SCAN+rVV10 single point with band energies, 3 runs (37 atoms, 3×3×3 k-mesh, bands at 38 k-points): 9 to 12 s each on 16 vCPUs (Intel Xeon), summing to 33 s.", "Together these used 2.8 vCPU-hours."]}}